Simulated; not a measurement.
{"formula": "SrTe2F10", "space_group": "C2/c", "property": "point defect", "of": {"defect": "Sb on Te's site"}, "method": {"name": "r²SCAN+rVV10 supercell at one k-point, searched from several starting structures in PBEsol, corrected for its size, and set against HSE06's band edges", "program": "VASP 6.6.1, with our DFT code for the band edges and the permittivity, and pydefect 0.10.1 for the correction"}, "notes": ["Charges from +1 to −1 were calculated, in a supercell of 78 atoms whose images lie 9.8 Å apart. There, at one mean-value k-point, away from Γ, VASP relaxed nine defect structures with PBEsol, and then, with r²SCAN+rVV10, the best at each charge that the defect held. A relaxation stops, often at its first step in the second functional, once it is predicted to gain under 4 meV more in the first or 8 meV in the second, and that gain is counted. One that runs out of steps may have up to 50 meV left. The size correction (after Kumagai and Oba) uses a static permittivity of 7.6 to 13.2 by axis.", "The remaining notes are on the crystal's structure and ground state.", "The gap of a halide in r²SCAN+rVV10 is typically 25 to 35% too narrow, by our tests."], "caution": "Some of these results are doubtful; see the notes after them.", "values": {"host_band_gap_eV": 6.56, "stable_charges": [1, -1], "transition_levels": [{"charges": "+1/-1", "above_valence_band_eV": 2.91, "below_conduction_band_eV": 3.65}], "formation_energy_with_fermi_level_at_valence_band_top_eV": {"+1": -2.31, "0": 1.19, "-1": 3.51}, "formation_energy_with_fermi_level_in_mid_gap_eV": 0.23, "growth_for_these_energies": {"favours_the_defect": "most", "chemical_potentials_from_elements_at_0_K_eV": {"Sb": -2.19, "Te": -0.99}, "in_equilibrium_with": ["solid SrSbF₅ from the Materials Project", "solid SbF₃ from the Materials Project", "solid SrSb₂F₁₂ (structure by analogy)"]}}, "structure": {"cell": {"a": 16.938, "b": 4.642, "c": 9.758, "beta": 110.91}, "sites": [["Sr", "4e", 0, 0.0509, 0.25], ["Te", "8f", 0.1578, 0.4648, 0.5598], ["F", "8f", 0.0587, 0.251, 0.5502], ["F", "8f", 0.0692, 0.4181, 0.8636], ["F", "8f", 0.1055, 0.2657, 0.1567], ["F", "8f", 0.1653, 0.1006, 0.4532], ["F", "8f", 0.2019, 0.2629, 0.7459]], "relaxed_in": "r²SCAN+rVV10", "starting_structure": "a calculated one from the Open Quantum Materials Database"}, "ground_state": {"method": "r²SCAN+rVV10", "program": "our DFT code", "energy_above_hull_meV_per_atom": 0, "magnetic_order": "none"}, "notes_on_the_results": {"notes": ["Aligned by the mean electrostatic potential, HSE06's valence-band top lies 0.64 eV below r²SCAN+rVV10's, and its conduction-band bottom 0.41 eV above r²SCAN+rVV10's, whose gap is 5.51 eV with the supercell's settings. These values leave out spin–orbit coupling, which narrows the ground state's gap by 0.10 eV. Unless it is said below, a deep level stays put while those edges move, so its depth changes by that edge's shift.", "The level (+1/−1) takes more than one electron at once (negative U), and there the charge 0 lies 0.59 eV higher.", "At a charge of −1, it has 5 F at 2.02 to 2.18 Å, where Te had 5 F at 1.92 to 2.04 Å. At a charge of +1, it has 6 F at 1.88 to 1.92 Å, where Te had 5 F at 1.92 to 2.04 Å, and lies 0.3 Å off the site, and one F atom has moved 1.5 Å towards the defect's site.", "F₂ is taken as no richer than at 1000 K and 1 bar, and all else is at 0 K. With the Fermi level less than 2.31 eV above the valence-band top, or less than 3.05 eV below the conduction-band bottom, its energy is below zero, so it would form until it had pushed the Fermi level back.", "Only the nearest neighbours are listed, so longer bonds may be left out. HSE06 often makes so wide a gap too narrow, by a few tenths of an eV or, in the widest, by over 2 eV, so levels may lie further from one edge or both than is given, and one just inside the true gap may be missed. The edges' error also passes into the formation energies of charged states, and of those with a shallow or localised carrier."], "on_the_method": {"known_error": "Twenty donors' levels were 0.15 eV from measured ones on average, but the seven deeper than 0.1 eV were 0.4 off and the worst 1.4; formation energies were 0.5 eV off for Schottky and Frenkel pairs, nearly all in halides, and a like calculation of neutral oxygen vacancies was 0.8 eV off."}}, "run_times": {"this_property": ["Our DFT code, r²SCAN single point (26 atoms, 36 k-points): 19 s on 4 vCPUs (AMD EPYC).", "Our DFT code, r²SCAN single point (26 atoms, 108 k-points): 11 s on 16 vCPUs (AMD EPYC).", "Our DFT code, r²SCAN single point with band energies, 3 runs (26 atoms, 36 k-points): from 8 s (bands at 15 k-points) to 17 s (bands at 33 k-points) on 16 vCPUs (AMD EPYC), summing to 38 s.", "Our DFT code, HSE06 single point with band energies (26 atoms, 16 k-points, bands at 4 k-points): 89 s on 16 vCPUs (AMD EPYC).", "Our DFT code, r²SCAN single point with band energies (26 atoms, 60 k-points, bands at 4 k-points): 8 s on 16 vCPUs (AMD EPYC).", "Our DFT code, r²SCAN DFPT Γ-point phonons, permittivity and Born charges with their ground state (26 atoms, 36 k-points, further k-points of its own for the field's response): 61 s on 16 vCPUs (AMD EPYC).", "pydefect, finite-size charge corrections, 9 runs: 2 to 3 s each on 4 vCPUs, summing to 23 s.", "Its runs, timed or not, include those on the perfect crystal, and any on an element, but not those behind its hull of competing phases."]}}